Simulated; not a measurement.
{"formula": "Li2BaTiSe4", "space_group": "I-42m", "property": "Bader charges", "method": {"name": "r²SCAN+rVV10, with Bader's analysis of the density", "program": "our DFT code", "known_error": "In our tests on over 100 crystals, our DFT code's and VASP's mean charges of an element differed by 0.01 e in the median, and by about 0.3 e at most, in perchlorates, where our DFT code's match a calculation with all the electrons."}, "notes": ["A Bader charge is not an oxidation state: in a salt it's usually smaller, and in an alloy it also counts how the atoms share the space.", "Our own script averages the atoms' charges, and gives any maximum of the density on a bond between two like atoms of a non-metal or metalloid to those atoms.", "The remaining notes are on the crystal's structure and ground state.", "The gap in r²SCAN+rVV10 is typically 20 to 30% too narrow, by our tests."], "structure": {"cell": {"a": 7.01, "c": 8.417}, "sites": [["Li", "4d", 0, 0.5, 0.25], ["Ba", "2a", 0, 0, 0], ["Ti", "2b", 0, 0, 0.5], ["Se", "8i", 0.1966, 0.1966, 0.3359]], "relaxed_in": "r²SCAN+rVV10", "starting_structure": "a calculated one from the Alexandria database"}, "values": {"mean_charges_e": {"Li": 0.89, "Ba": 1.47, "Ti": 1.71, "Se": -1.24}, "mean_basin_volumes_Å3": {"Li": 4.2, "Ba": 27.4, "Ti": 10.8, "Se": 40.0}}, "ground_state": {"method": "r²SCAN+rVV10", "program": "our DFT code", "energy_above_hull_meV_per_atom": 34, "magnetic_order": "none"}, "run_times": {"this_property": ["Our DFT code, r²SCAN+rVV10 single point with Bader charges (8 atoms, 192 k-points): 32 s on 4 vCPUs (Intel Xeon)."]}}